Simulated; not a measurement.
{"formula": "ScInSnCl6", "space_group": "P312", "property": "band gap", "method": {"name": "HSE06, without phonons or spin–orbit coupling, but for the values that name the coupling", "program": "dft", "known_error": "In our tests on 31 oxides and halides of Zn, Cd, Ga, In, Ge, Sn or Sb, HSE06's gap was nearly always narrower than the measured one, by 0.55 eV on average."}, "notes": ["HSE06's band edges were sought on its k-mesh, at points where the ground state's bands lie at or near their edges, and where its own levels pointed to a narrower gap. So a place that symmetry doesn't fix is usually taken from those bands, and is only rough.", "The change that spin–orbit coupling makes to the gap is from HSE06 made self-consistent with it.", "Coordinates of k are in the reciprocal axes of the conventional cell."], "values": {"band_gap_eV": 3.57, "gap_type": "indirect", "valence_top_at": "Γ", "conduction_bottom_at": "near k = (0.39, −0.17, 0.43)", "least_direct_gap_eV": 3.72, "least_direct_gap_at": "near k = (0, 0, 0.14)", "band_gap_with_spin_orbit_eV": 3.55, "least_direct_gap_with_spin_orbit_eV": 3.68}, "structure": {"cell": {"a": 7.017, "c": 6.353}, "sites": [["Sc", "1a", 0, 0, 0], ["In", "1d", "1/3", "2/3", 0.5], ["Sn", "1e", "2/3", "1/3", 0], ["Cl", "6l", 0.2987, 0.0193, 0.229]], "relaxed_in": "r²SCAN+rVV10", "starting_structure": "a calculated one from the Alexandria database"}, "ground_state": {"method": "r²SCAN+rVV10", "program": "dft", "energy_above_hull_meV_per_atom": 57, "band_gap_eV": 2.74, "band_gap_with_spin_orbit_eV": 2.72, "magnetic_order": "none"}, "run_times": {"this_property": ["HSE06 single point with band energies, 2 runs (9 atoms): 23 s (3×3×3 k-mesh, bands at 2 k-points) and 27 s (4×4×4 k-mesh, bands at 5 k-points) on 16 vCPUs.", "HSE06+SOC single point with band energies (9 atoms, 3×3×3 k-mesh, bands at 2 k-points): 2.8 min on 16 vCPUs (Intel Xeon).", "Together these used 59 vCPU-minutes."]}}